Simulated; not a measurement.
{"formula": "CsSnIF2", "space_group": "Pm", "property": "refractive index and optical absorption", "method": {"name": "r²SCAN+rVV10 by independent particles, moved to HSE06's gap, without excitons, local fields, phonons or spin–orbit coupling", "program": "dft", "known_error": "In our tests on 54 crystals with direct gaps over 1.2 eV, it missed the refractive index measured below the gap by 3% on average, while Abbe numbers were about a quarter too high, and absorption near the edge was often only half the measured."}, "notes": ["If p, d or f levels of I form a band edge, spin–orbit coupling mixes them, which can shrink the spread between polarisations.", "The onsets share the error of HSE06's gap. In our tests on 31 oxides and halides of Zn, Cd, Ga, In, Ge, Sn or Sb, HSE06's gap was nearly always narrower than the measured one, by 0.55 eV on average.", "Coordinates of k are in the reciprocal axes of the conventional cell.", "The remaining notes are on the crystal's structure and ground state.", "The gap of a halide in r²SCAN+rVV10 is typically 25 to 35% too narrow, by our tests."], "caution": "Some of these results are doubtful; see the notes after them.", "structure": {"cell": {"a": 5.439, "b": 4.541, "c": 6.568, "beta": 99.76}, "sites": [["Cs", "1a", 0, 0, 0], ["Sn", "1b", 0.4153, 0.5, 0.6688], ["I", "1b", 0.5501, 0.5, 0.2482], ["F", "1a", 0.4745, 0, 0.7144], ["F", "1b", 0.7855, 0.5, 0.7736]], "relaxed_in": "r²SCAN+rVV10", "starting_structure": "a calculated one from the Alexandria database"}, "values": {"refractive_index_at_long_wavelengths": 1.86, "electronic_permittivity": 3.46, "refractive_index_at_589_nm": 1.94, "refractive_index_at_589_nm_by_polarisation": {"nearly perpendicular to the bc plane": 1.76, "along b": 1.79, "at 8° from c": 2.24}, "birefringence_at_long_wavelengths": 0.361, "birefringence_at_589_nm": 0.478, "abbe_number": 13, "onset_of_direct_absorption_at_1_per_μm_eV": 3.61, "onset_above_band_gap_eV": 0.0, "onset_of_direct_absorption_at_10_per_μm_eV": 3.78, "direct_absorption_at_589_nm_per_μm": 0, "efficiency_of_an_ideal_solar_cell_0.5_μm_thick_by_direct_absorption_percent": 0.8}, "ground_state": {"method": "r²SCAN+rVV10", "program": "dft", "energy_above_hull_meV_per_atom": 85, "magnetic_order": "none"}, "notes_on_the_results": {"notes": ["Every transition is moved up by 0.48 eV, which makes the least direct gap 3.61 eV, as in HSE06. That is also its band gap.", "The transition across r²SCAN+rVV10's least direct gap, at the zone-boundary point k = (0.5, 0.5, −0.5), is allowed: its Kane energy 2|p|²/m is 3.38 eV, as a mean over polarisations.", "Some polarisation reaches 1 per μm at 3.61 eV, and at 4.35 eV all of them do, a spread of 0.74 eV. The first polarisation lies at 9° from c and the last nearly perpendicular to the bc plane, 85° apart.", "Up to 11 eV, the mean ε₂, smoothed by 0.1 eV, has 5 peaks, of which the lowest in energy and the most prominent are 4.8 at 4.4 eV, 3.0 at 6.1 eV, 3.5 at 6.9 eV and 3.5 at 8.2 eV.", "Spin–orbit coupling, which is left out, narrows the least direct gap by 0.06 eV, and may move the onsets by as much."]}, "run_times": {"this_property": ["HSE06 single point with band energies (5 atoms, 36 k-points, bands at 9 k-points): 17 s on 16 vCPUs (Intel Xeon).", "r²SCAN+rVV10 single point with independent-particle optics (5 atoms, 90 k-points, 56 bands, k·p interpolation between the k-points): 43 s on 4 vCPUs (Intel Xeon).", "r²SCAN+rVV10 single point with independent-particle optics (5 atoms, 90 k-points, 1 k-point for the optics, 13 empty bands): 35 s on 4 vCPUs (Intel Xeon).", "Together these used 9.7 vCPU-minutes."]}}